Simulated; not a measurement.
{"formula": "CsPuHBr6", "space_group": "P1", "property": "band gap", "method": {"name": "HSE06, without phonons or spin–orbit coupling", "program": "dft", "known_error": "We have no test on such magnets, and in our tests on four magnetic dioxides of actinides HSE06 missed the measured gap by 0.3 eV on average."}, "notes": ["Whether the gap is direct is judged in the zone of the magnetic cell, which is twice as large as the crystal's primitive cell and folds its bands.", "Spin–orbit coupling, which is left out, splits a partly filled f shell, and may change this gap markedly.", "The remaining notes are on the crystal's structure and ground state.", "A partly filled 5f shell has several states in r²SCAN, and a calculation can end in one that is up to 0.1 eV per atom above the lowest, with another gap and another ranking of the magnetic orders.", "r²SCAN puts the filled 5f levels of plutonium too high and the empty ones too low, so the real gap may be much wider than r²SCAN's, as it was by 1.5 to 2 eV in our tests of three dioxides.", "r²SCAN+rVV10 can choose the wrong magnetic order, or give one to a crystal that really has none."], "caution": "The crystal's structure or ground state is in some doubt; see the notes after the results.", "values": {"band_gap_eV": 2.04, "gap_type": "indirect", "least_direct_gap_eV": 2.1, "band_gap_with_spin_orbit_eV": null}, "structure": {"cell": {"a": 6.511, "b": 7.374, "c": 7.692, "alpha": 75.56, "beta": 89.19, "gamma": 65.37}, "sites": [["Cs", "1a", 0, 0, 0], ["Pu", "1a", 0.2153, 0.2621, 0.4213], ["H", "1a", 0.6515, 0.5146, 0.493], ["Br", "1a", 0.0131, 0.0005, 0.5086], ["Br", "1a", 0.411, 0.5395, 0.3272], ["Br", "1a", 0.4511, 0.1014, 0.7537], ["Br", "1a", 0.5148, 0.0079, 0.2478], ["Br", "1a", 0.8405, 0.5089, 0.6153], ["Br", "1a", 0.9475, 0.4911, 0.1036]], "relaxed_in": "r²SCAN+rVV10", "starting_structure": "a calculated one from the Alexandria database"}, "ground_state": {"method": "r²SCAN+rVV10", "program": "dft", "energy_above_hull_meV_per_atom": 59, "band_gap_eV": 0.95, "band_gap_with_spin_orbit_eV": 0.94, "magnetic_order": "antiferromagnetic", "kind_of_order_is_decided_in_this_method": false}, "notes_on_the_results": {"notes": ["HSE06 with spin–orbit coupling isn't set up here for magnets. The change that the coupling makes in r²SCAN+rVV10 would leave a gap of 2.04 eV, but what it does to this partly filled shell there needn't hold in HSE06.", "The remaining notes are on the crystal's structure and ground state.", "The ground state's moments on plutonium are the spins alone, without the orbital moments that spin–orbit coupling brings. The real moments on plutonium, and their order, may be quite different, or they may vanish.", "The magnetic order is undecided, since the lowest states are too close to rank with confidence."]}, "run_times": {"this_property": ["HSE06 single point with band energies, 2 runs (18 atoms, 12 k-points, bands at 6 k-points, spin-polarised): 13 to 15 min each on 32 vCPUs (AMD EPYC).", "PBEsol+U single point, with its SCF unconverged (18 atoms, 4 k-points, spin-polarised): 85 s on 4 vCPUs (Intel Xeon).", "PBEsol+U single point, 2 runs (18 atoms, 4 k-points, spin-polarised): 36 to 62 s each on 4 vCPUs (Intel Xeon).", "PBEsol+U search for the lowest filling of the orbitals (18 atoms, 4 k-points, spin-polarised, light settings): 5.5 min on 4 vCPUs (Intel Xeon).", "Together these used 16 vCPU-hours."]}}